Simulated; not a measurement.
{"material": "amorphous SiO₂/largely crystalline HfO₂ with an oxide layer of 50% La and 50% Mo", "family": "dipole layers between amorphous silica and largely crystalline hafnia", "design": {"dopant": "La", "codopant": "Mo", "share": 50}, "added_cations_1e14_per_cm2": {"La": 3.63, "Mo": 3.63}, "method": "Learned potentials made this structure. NEP89 quenched the two films, and PET-MAD relaxed them, and then, with every mass set to 25 u, melted the middle of the stack at 5000 K, held it at 3200 K for 4.5 ps, cooled it to 1400 K in 9 ps and then to 100 K, and relaxed it. r²SCAN at 500 eV (PAW, Γ point, dipole correction) then relaxed it for up to 12 steps, towards 0.12 eV/Å. Atoms tagged 0 stayed where the potentials put them, and those tagged 2 moved as one body. The undoped stacks' and crystalline oxides' values were calculated beforehand in the DFT code, with the same PAW files. A threshold shift is the vacuum step of a blank, which is the same stack with a layer of HfO₂, less this stack's.", "check_against_measurements": "This method missed its check: for six elements, differences between mean shifts were 0.32 V off, where 0.25 was allowed and predicting no change gives 0.44. That supports a large change's direction, and not its size. The other quantities are unchecked. No measured shift was compared for Mo.", "limits": "There is no silicon channel, gate metal or fixed charge, and the layer was put at the interface by hand. The potentials have no explicit long-range electrostatics. PET-MAD's energies favour large dipoles more than r²SCAN's do, so it probably exaggerates differences between layers. The slab's free faces can set its gap. The melt's height is fixed by an assumed volume for each oxide, which the added thickness mostly repeats.", "note": "This is one small glass. Its step scatters from glass to glass by 0.6 to 1.2 V, depending on the layer, so only the mean of many is a prediction. A state's shares are as the DFT code divides it among the atoms, and another division would give other shares.", "zero_of_the_shifts": "The blank only adds HfO₂ to HfO₂, which should shift nothing, yet its vacuum step lies 0.26 ± 0.05 V from that of the stack with no layer, for an unknown cause. So the zero of these shifts is unsure by about that much, and those from the blank were mostly more negative than the measured ones.", "threshold_shift_of_all_cells_V": {"mean": -0.446, "standard_error": 0.066, "cells": 127, "mean_from_the_stack_with_no_layer": -0.179}, "r2SCAN": {"vacuum_step_hafnia_less_silica_eV": -1.577, "slab_gap_eV": 3.226, "highest_filled_state_shares": {"Si": 0.01, "O": 0.94, "Hf": 0.02, "Mo": 0.02, "La": 0.01}, "lowest_empty_state_shares": {"Si": 0.01, "O": 0.4, "Hf": 0.01, "Mo": 0.56, "La": 0.02}, "threshold_shift_V": -0.039, "largest_force_left_eV_per_angstrom": 1.117, "dopants": {"La": {"effective_coordination_number": 5.36, "oxygen_bond_angstrom": 2.45, "share_of_its_oxygens_on_Si": 0.42, "share_of_its_oxygens_on_Hf": 0.16}, "Mo": {"effective_coordination_number": 4.02, "oxygen_bond_angstrom": 1.775, "share_of_its_oxygens_on_Si": 0.12, "share_of_its_oxygens_on_Hf": 0.31}}, "Si_O_Si_bridges": 42, "oxygens_on_one_Si": 13, "O_O_bonds": 0}, "structure_from_the_learned_potentials": {"cell_angstrom": [10.5, 10.5, 30.0], "elements": "Si O Si O O O O O O Si O O O O Si Si O Si O Si O O O O Si O Si Si O O Si O O Si Si Si O O O Si O Si O O O Si Si Si Si O O O O O O O O O O O Si Si O O Si O O Si O O O O Hf O O O O O O O O O O O Hf Hf Hf O Hf O O O O O Hf Hf O O Hf O Hf O O O Hf O O O O Hf Hf O O Hf O O O O Hf Hf O O Hf Hf O O Hf O O Hf O O O Hf Hf O O O Hf O Hf O Hf O O Mo O O O O O O O La O Mo Mo O La O O La O Mo La O O O O O", "tags": "11101010110010101110000110000110000010011010110111100110111000100001110011112122211211121222111221212222121122212221211121121112211112211221222211111111111111111111111111", "positions_angstrom": [[9.79, 2.149, 17.766], [2.83, 9.254, 12.595], [3.879, 9.803, 11.511], [9.895, 1.526, 6.091], [5.736, 3.566, 12.67], [2.95, 8.216, 5.369], [3.552, 0.886, 11.41], [3.954, 6.67, 8.794], [0.13, 0.74, 10.249], [6.634, 2.103, 17.836], [7.539, 0.433, 5.322], [5.524, 9.154, 5.294], [1.111, 7.327, 11.806], [8.316, 4.594, 7.734], [6.672, 9.044, 10.705], [4.426, 3.384, 8.617], [10.093, 1.148, 16.404], [7.199, 4.585, 8.917], [1.908, 2.596, 10.243], [0.412, 2.685, 6.634], [1.203, 8.597, 7.28], [1.874, 0.763, 8.258], [1.94, 2.366, 6.218], [7.296, 6.07, 9.554], [8.024, 6.427, 10.954], [10.326, 4.081, 6.069], [7.068, 9.426, 5.764], [8.041, 10.284, 8.364], [0.317, 2.795, 8.263], [5.859, 8.218, 9.586], [3.261, 2.426, 11.066], [9.375, 7.399, 7.314], [2.1, 6.208, 6.863], [9.219, 7.242, 5.697], [4.06, 9.236, 6.023], [2.875, 1.327, 7.068], [3.122, 3.368, 12.365], [3.12, 4.274, 8.288], [8.546, 5.795, 5.372], [4.265, 3.956, 13.337], [5.516, 9.63, 11.699], [1.636, 7.568, 6.09], [7.738, 7.978, 11.346], [5.764, 4.244, 8.263], [7.288, 3.616, 10.249], [7.107, 3.894, 11.854], [8.265, 1.59, 6.199], [4.372, 8.217, 9.01], [0.488, 6.787, 10.444], [4.497, 2.982, 10.172], [7.541, 10.156, 9.884], [0.289, 7.352, 5.164], [3.415, 0.221, 6.024], [9.589, 6.044, 10.774], [3.482, 9.042, 10.096], [9.588, 9.929, 8.028], [4.237, 5.55, 13.608], [8.265, 3.014, 12.545], [2.698, 0.736, 19.127], [7.849, 1.303, 7.778], [10.303, 8.498, 8.078], [2.657, 5.803, 8.338], [1.47, 5.972, 9.452], [7.112, 9.356, 7.396], [8.732, 4.411, 6.19], [4.313, 8.902, 7.575], [8.168, 8.371, 5.162], [0.968, 1.684, 9.28], [4.354, 9.748, 17.282], [0.034, 8.169, 9.649], [4.19, 2.051, 7.714], [7.878, 3.098, 5.698], [4.327, 9.792, 19.402], [6.367, 3.346, 18.953], [7.936, 0.605, 21.049], [2.738, 7.536, 16.068], [0.896, 4.161, 24.836], [0.711, 5.448, 17.251], [4.398, 4.161, 24.837], [0.897, 9.41, 24.837], [9.649, 1.752, 22.827], [6.373, 0.883, 18.946], [4.383, 8.394, 20.93], [7.897, 9.409, 24.836], [0.992, 9.82, 19.463], [4.358, 4.722, 19.376], [6.122, 7.313, 20.716], [4.399, 9.41, 24.837], [2.626, 7.222, 20.723], [6.148, 9.727, 23.017], [6.146, 1.754, 22.827], [9.649, 9.727, 23.016], [7.889, 8.355, 20.911], [8.156, 2.291, 17.36], [0.906, 4.603, 19.175], [2.647, 8.259, 24.408], [4.394, 6.97, 24.774], [0.947, 8.403, 20.99], [9.648, 3.01, 24.409], [0.062, 1.328, 13.423], [4.398, 5.595, 23.307], [7.9, 4.16, 24.837], [7.9, 6.968, 24.777], [4.399, 1.72, 24.784], [9.702, 7.292, 20.733], [2.647, 4.479, 23.018], [4.397, 5.887, 21.153], [4.513, 0.623, 21.058], [9.648, 4.474, 23.014], [6.148, 3.01, 24.41], [9.648, 8.259, 24.408], [9.466, 3.396, 19.096], [0.898, 6.968, 24.781], [4.399, 0.348, 23.311], [2.642, 7.005, 22.823], [0.901, 3.159, 20.766], [0.898, 1.719, 24.783], [2.748, 3.392, 19.078], [7.917, 4.716, 19.647], [7.914, 9.774, 19.379], [2.65, 1.757, 22.829], [4.293, 4.52, 17.345], [9.684, 2.064, 20.766], [2.648, 3.012, 24.412], [0.843, 9.584, 17.361], [0.889, 0.638, 21.125], [2.67, 2.053, 20.661], [6.149, 4.477, 23.019], [6.149, 7.003, 22.825], [6.185, 2.026, 20.766], [7.89, 5.884, 21.242], [0.873, 5.849, 21.102], [7.884, 3.187, 21.047], [7.899, 0.345, 23.31], [0.897, 5.597, 23.307], [5.539, 2.226, 16.719], [4.606, 8.624, 14.538], [7.898, 1.718, 24.779], [0.899, 0.347, 23.31], [6.208, 5.859, 19.256], [7.9, 5.594, 23.308], [9.651, 7.002, 22.825], [6.148, 8.26, 24.407], [2.649, 9.731, 23.02], [2.641, 5.87, 19.227], [9.988, 6.07, 16.106], [0.316, 6.164, 14.556], [8.449, 5.144, 16.099], [9.702, 8.82, 19.321], [6.144, 8.796, 19.197], [2.659, 8.662, 19.192], [7.96, 1.19, 14.759], [9.546, 5.9, 19.252], [3.107, 2.557, 16.843], [7.408, 5.476, 12.119], [9.874, 9.833, 16.374], [8.801, 1.396, 13.299], [4.502, 3.168, 20.803], [5.859, 4.759, 15.831], [0.738, 2.924, 17.61], [4.102, 3.311, 14.809], [0.368, 9.817, 11.944], [9.827, 0.948, 19.003], [4.335, 8.273, 16.202], [2.529, 7.139, 13.674], [10.117, 9.45, 14.684], [5.5, 6.996, 16.6], [8.283, 9.826, 17.275], [8.547, 10.468, 12.303], [9.578, 7.697, 16.573]]}, "structure_after_r2SCAN": {"cell_angstrom": [10.5, 10.5, 30.0], "elements": "Si O Si O O O O O O Si O O O O Si Si O Si O Si O O O O Si O Si Si O O Si O O Si Si Si O O O Si O Si O O O Si Si Si Si O O O O O O O O O O O Si Si O O Si O O Si O O O O Hf O O O O O O O O O O O Hf Hf Hf O Hf O O O O O Hf Hf O O Hf O Hf O O O Hf O O O O Hf Hf O O Hf O O O O Hf Hf O O Hf Hf O O Hf O O Hf O O O Hf Hf O O O Hf O Hf O Hf O O Mo O O O O O O O La O Mo Mo O La O O La O Mo La O O O O O", "tags": "11101010110010101110000110000110000010011010110111100110111000100001110011112122211211121222111221212222121122212221211121121112211112211221222211111111111111111111111111", "positions_angstrom": [[11.056, 1.293, 17.608], [3.058, 9.173, 12.712], [3.976, 9.701, 11.515], [9.895, 1.526, 6.091], [6.148, 3.316, 12.589], [2.95, 8.216, 5.369], [3.437, 0.696, 11.203], [3.954, 6.67, 8.794], [0.187, 0.738, 10.29], [7.856, 1.263, 17.69], [7.539, 0.433, 5.322], [5.524, 9.154, 5.294], [1.226, 7.324, 11.794], [8.316, 4.594, 7.734], [6.719, 9.01, 10.675], [4.426, 3.384, 8.617], [11.12, 0.292, 16.166], [7.205, 4.578, 8.892], [1.943, 2.613, 10.305], [0.412, 2.685, 6.634], [1.203, 8.597, 7.28], [1.874, 0.763, 8.258], [1.94, 2.366, 6.218], [7.303, 6.043, 9.576], [8.076, 6.41, 10.948], [10.326, 4.081, 6.069], [7.068, 9.426, 5.764], [8.041, 10.284, 8.364], [0.317, 2.795, 8.263], [5.905, 8.207, 9.548], [3.321, 2.297, 11.068], [9.375, 7.399, 7.314], [2.1, 6.208, 6.863], [9.219, 7.242, 5.697], [4.06, 9.236, 6.023], [2.875, 1.327, 7.068], [3.492, 2.867, 12.558], [3.12, 4.274, 8.288], [8.546, 5.795, 5.372], [4.683, 3.746, 13.279], [5.605, 9.657, 11.671], [1.636, 7.568, 6.09], [7.752, 7.947, 11.361], [5.764, 4.244, 8.263], [7.396, 3.544, 10.134], [7.419, 3.793, 11.732], [8.265, 1.59, 6.199], [4.406, 8.192, 8.996], [0.544, 6.794, 10.453], [4.512, 2.941, 10.166], [7.605, 10.136, 9.906], [0.289, 7.352, 5.164], [3.415, 0.221, 6.024], [9.642, 6.055, 10.767], [3.52, 8.899, 10.153], [9.588, 9.929, 8.028], [4.307, 5.301, 13.181], [8.793, 3.057, 12.188], [4.095, -0.116, 18.996], [7.849, 1.303, 7.778], [10.303, 8.498, 8.078], [2.657, 5.803, 8.338], [1.477, 5.953, 9.443], [7.112, 9.356, 7.396], [8.732, 4.411, 6.19], [4.313, 8.902, 7.575], [8.168, 8.371, 5.162], [0.998, 1.707, 9.308], [5.686, 8.717, 17.112], [0.071, 8.168, 9.647], [4.19, 2.051, 7.714], [7.878, 3.098, 5.698], [5.709, 8.937, 19.216], [7.621, 2.513, 18.801], [9.298, -0.218, 20.928], [3.762, 6.739, 15.967], [2.282, 3.317, 24.684], [2.101, 4.431, 17.171], [5.784, 3.318, 24.684], [2.284, 8.567, 24.685], [11.036, 0.908, 22.675], [7.654, 0.04, 18.818], [5.762, 7.567, 20.767], [9.284, 8.566, 24.684], [2.377, 9.0, 19.325], [5.73, 3.879, 19.265], [7.506, 6.464, 20.565], [5.785, 8.566, 24.685], [4.02, 6.416, 20.582], [7.535, 8.883, 22.865], [7.532, 0.91, 22.675], [11.035, 8.883, 22.864], [9.264, 7.531, 20.803], [9.399, 1.446, 17.303], [2.307, 3.789, 19.175], [4.033, 7.416, 24.256], [5.781, 6.126, 24.622], [2.324, 7.558, 20.854], [11.035, 2.166, 24.257], [0.666, 1.492, 13.273], [5.784, 4.751, 23.154], [9.286, 3.317, 24.685], [9.286, 6.124, 24.625], [5.786, 0.876, 24.632], [11.066, 6.481, 20.595], [4.034, 3.635, 22.866], [5.794, 5.062, 21.026], [5.88, -0.217, 20.926], [11.035, 3.63, 22.862], [7.534, 2.166, 24.258], [11.035, 7.415, 24.256], [10.883, 2.585, 18.904], [2.284, 6.124, 24.629], [5.786, -0.496, 23.159], [4.028, 6.162, 22.671], [2.249, 2.305, 20.663], [2.285, 0.876, 24.631], [4.075, 2.573, 18.977], [9.294, 3.936, 19.301], [9.269, 8.956, 19.283], [4.036, 0.914, 22.677], [5.657, 3.746, 17.274], [11.008, 1.255, 20.61], [4.034, 2.168, 24.26], [2.185, 8.935, 17.213], [2.263, -0.204, 20.967], [4.044, 1.191, 20.524], [7.536, 3.634, 22.867], [7.535, 6.159, 22.673], [7.529, 1.214, 20.623], [9.284, 5.019, 21.014], [2.248, 4.996, 20.971], [9.241, 2.371, 20.777], [9.286, -0.499, 23.158], [2.284, 4.753, 23.155], [6.73, 1.34, 16.594], [5.205, 8.123, 14.261], [9.284, 0.874, 24.627], [2.286, -0.497, 23.158], [7.539, 5.057, 19.075], [9.286, 4.75, 23.156], [11.038, 6.159, 22.673], [7.534, 7.416, 24.255], [4.035, 8.887, 22.868], [4.015, 5.053, 19.117], [11.125, 5.161, 16.446], [0.965, 5.156, 14.741], [9.526, 4.364, 16.896], [11.071, 8.027, 19.211], [7.533, 7.947, 19.067], [4.016, 7.828, 19.051], [8.698, 2.064, 14.743], [10.988, 5.134, 19.08], [4.298, 1.897, 16.66], [7.547, 5.381, 12.084], [11.134, 8.976, 16.307], [9.437, 1.69, 13.244], [5.846, 2.333, 20.705], [7.18, 3.892, 15.706], [2.066, 1.861, 17.382], [4.953, 3.168, 14.774], [0.742, 9.755, 11.934], [11.096, 0.114, 18.86], [5.365, 7.46, 15.834], [2.816, 6.931, 13.7], [11.3, 8.532, 14.607], [6.622, 6.202, 15.786], [9.543, 8.939, 17.169], [8.985, 10.587, 12.739], [11.034, 6.877, 16.752]]}, "run_times": ["melt and quench of 2 cells with the learned potential PET-MAD, 64 runs (170 atoms): 2,538 to 6,444 s each on 4 vCPUs (AMD EPYC, Intel Xeon).", "r²SCAN relaxation, 128 runs (170 atoms): 143 to 1,009 s each on 16 vCPUs (AMD EPYC, Intel Xeon).", "HSE06 single point, 4 runs (170 atoms): 505 to 1,265 s each on 16 vCPUs (AMD EPYC, Intel Xeon)."]}